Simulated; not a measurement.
{"formula": "La2RhCu3As4", "space_group": "P-4m2", "property": "band gap", "method": {"name": "HSE06, without phonons or spin–orbit coupling", "program": "dft", "known_error": "In our tests HSE06 closed several narrow gaps, of up to 0.3 eV, and an optical one of 0.75 eV. A zero can also be false where the real crystal has a lower symmetry."}, "structure": {"cell": {"a": 4.367, "c": 9.673}, "sites": [["La", "2g", 0, 0.5, 0.2474], ["Rh", "1a", 0, 0, 0], ["Cu", "1b", 0.5, 0.5, 0], ["Cu", "2g", 0, 0.5, 0.6206], ["As", "1c", 0.5, 0.5, 0.5], ["As", "1d", 0, 0, 0.5], ["As", "2g", 0, 0.5, 0.8705]], "relaxed_in": "r²SCAN", "starting_structure": "a calculated one from the Alexandria database"}, "values": {"band_gap_eV": 0.0}, "ground_state": {"method": "r²SCAN", "program": "dft", "energy_above_hull_meV_per_atom": 120, "band_gap_eV": 0.0, "magnetic_order": "none"}, "run_times": {"this_property": ["HSE06 single point with band energies (10 atoms, 72 k-points, bands at 11 k-points): 38 s on 16 vCPUs (AMD EPYC)."]}}